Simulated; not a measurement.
{"formula": "NaMgF3", "space_group": "Pnma", "property": "the elastic constants, and the bulk, shear and Young's moduli", "method": {"name": "small strains, starting from the crystal as relaxed in BLYP", "program": "our DFT code", "run_in": "BLYP", "as_run": ["Our DFT code strained the relaxed crystal, in BLYP."], "in_general": "The cell is strained slightly along each independent direction, its atoms are relaxed, and the elastic constants are read from the stresses, in the ground state's own method and magnetic order. The moduli are Hill's means for a dense polycrystal at 0 K. They say how a perfect crystal gives at first, and nothing of when it yields or breaks. Our DFT code, VASP or ABINIT gives the forces and stresses, and our own scripts fit the constants to them. Outside our DFT code they also relax the atoms, and they correct VASP's stress for its cutoff."}, "notes": ["Our DFT code strained the relaxed crystal, in BLYP."], "structure": {"cell": {"a": 5.594, "b": 7.803, "c": 5.448}, "sites": [["Na", "4c", 0.0464, 0.25, 0.4881], ["Mg", "4a", 0, 0, 0], ["F", "4c", 0.4694, 0.25, 0.5927], ["F", "8d", 0.2062, 0.5486, 0.7037]], "relaxed_in": "BLYP", "starting_structure": "a measured one from the Crystallography Open Database"}, "values": {"bulk_modulus_in_GPa": 66, "shear_modulus_in_GPa": 40, "Young's_modulus_in_GPa": 101}, "notes_on_the_results": {"notes": ["Elastic constants in GPa (atoms relaxed under strains of about 1%, x along a and y in the plane of a and b): C₁₁ = 126, C₁₂ = 39.0, C₁₃ = 43.0, C₂₂ = 123, C₂₃ = 35.2, C₃₃ = 116, C₄₄ = 37.9, C₅₅ = 40.8, C₆₆ = 40.7.", "A polycrystal, by Hill's mean: bulk modulus 66.5 GPa, shear modulus 40.3 GPa, Young's modulus 101 GPa, Poisson's ratio 0.25."]}, "run_times": {"this_calculation": ["Our DFT code, BLYP relaxation in a fixed cell for the elastic constants, 6 runs (20 atoms, 72 k-points): from 8 s (4 steps) to 16 s (5 steps) on 16 vCPUs, summing to 70 s.", "Our DFT code, BLYP relaxation in a fixed cell for the elastic constants (20 atoms, 72 k-points, 1 step): 6 s on 4 vCPUs (AMD EPYC).", "Together these used 19 vCPU-minutes."]}}